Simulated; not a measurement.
{"subject": "Segregation of Mn in place of Sc to the coincidence interface of Al3Sc(111) with two sheets of graphene", "series": ["Guests in place of Sc at the coincidence interface of Al3Sc(111) with two sheets of graphene, in which the guest changes", "Mn in place of Sc at the interfaces of Al3Sc (L12), in which the other material or the faces that meet changes"], "method": "Plane-wave PAW r²SCAN+rVV10, at a cutoff of 480 eV, with no spin–orbit coupling, zero-point energy or entropy. The periodic cell has 136 sites and one guest for every 0.87 nm² of the interface, 10.0 Å from its images. Its size is fixed, and its second interface, whose atoms are held, is 15.6 Å away across the Al3Sc. The learned potential PET-OMAT proposed forms at the interface from 45 starts. r²SCAN+rVV10 relaxed 5 of those forms, mostly the likeliest to be lowest. The perfect crystal, in a cell of 108 sites, was searched likewise. Throughout, the perfect crystal included, the guest replaces one Sc atom. It may prefer another sort of site, which isn't compared here. A guest beside a vacancy wasn't tried, and a large one may lie lower there. Nor was it tried on the sites of the C or inside that, where it may lie lower. Relaxations ran to 0.015 eV/Å, looser than the program's default, on 4 k-points with a Gaussian smearing of 0.25 eV. Each energy is a single point on 28 k-points, at a smearing of 0.15 eV, with a search for lower electronic states, extrapolated to no smearing. In those the program solves a few k-points and interpolates to the rest, which isn't its default, and the search's trials take a coarser mesh. The other cells' meshes are about as dense. The other methods are such single points on r²SCAN+rVV10's lowest structures, scaled to their own volume of Al3Sc: rev-vdW-DF2 (390 eV, lengths × 1.0035) and RPBE+D4 (390 eV, lengths × 0.9961). Neighbours are an element's atoms up to 1.25 times as far as its nearest. A segregation energy is a form's energy less that of the guest's lowest form in the perfect crystal, so a negative one means that the interface binds it. Whether the guest would dissolve or precipitate isn't tested.", "known_errors": "In our tests on 6 cases at interfaces, twice the area moved the lowest segregation energy by 0.04 eV on average (8% of the mean size, and at most 0.11 eV), and the change in the work of separation by 0.07 eV on average (8% of the mean size, and at most 0.18 eV). Harder searches on other potentials found a form over 0.05 eV lower, in the bulk or at the interface, in none of 20 random cases, and on the faces in 4 of 20. None of those tests had a compound wire or SiO2. ", "lab_check": "Too few measurements could be compared to pass or fail our segregation energies at interfaces. Against the only one, a loosely measured enthalpy at Al's interface with Al₂O₃, r²SCAN bound the guest too weakly, by 57% of the measured size.", "clean_interface": {"method": "r²SCAN+rVV10", "surface_cells_of_wire_and_partner": [3, 16], "angle_between_their_shortest_lattice_vectors_deg": 30.0, "wire_strain_percent": 0, "partner_principal_strains_percent": [1.8, 1.8], "wire_thickness_A": 15.6, "partner_thickness_A": 7.0, "wire_atoms_in_a_full_layer": 12, "wire_atoms_added_at_the_interface": 0, "wires_outer_layers": [{"atoms": 12, "spacing_from_the_partners_first_layer_A": 3.65}], "pairs_across_the_interface": {"Al-C": {"shortest_A": 3.61}, "Sc-C": {"shortest_A": 3.73}}, "work_of_separation_J_m2": 0.34, "work_of_parting_one_layer_within_the_wire_J_m2": 2.62, "found_by": "learned potentials' searches over translations and the number of the wire's formula units, with the lowest forms relaxed in r²SCAN+rVV10. The orientation and termination were chosen, and the interface was kept sharp."}, "in_the_perfect_crystal": [{"form": "in place of Sc", "r²SCAN+rVV10": {"site_without_the_guest": {"neighbours": "12 Al at a mean 2.89 Å", "Voronoi_volume_A3": 17.0}, "guest_to_neighbours_A": {"Al": [2.83, 2.83, 2.83, 2.83, 2.83, 2.83, 2.83, 2.83, 2.83, 2.83, 2.83, 2.83]}, "guest_Voronoi_volume_A3": 16.0, "largest_move_of_the_host_A": 0.06, "guest_Bader_charge_e": 0.06, "guest_Hirshfeld_moment_muB": 3.48}, "rev-vdW-DF2": {"guest_Hirshfeld_moment_muB": 2.95}, "RPBE+D4": {"guest_Hirshfeld_moment_muB": 2.95}}], "at_the_interface": [{"form": "in place of Sc, 1.9 Å from the plane", "such_places_per_nm2": 1.16, "r²SCAN+rVV10": {"site_without_the_guest": {"neighbours": "9 Al at a mean 2.88 Å and 10 C at a mean 4.28 Å", "Voronoi_volume_A3": 20.9}, "guest_to_neighbours_A": {"Al": [2.65, 2.66, 2.66, 2.85, 2.85, 2.85, 2.85, 2.85, 2.86]}, "guest_Voronoi_volume_A3": 19.5, "largest_move_of_the_host_A": 0.11, "guest_Bader_charge_e": -0.12, "guest_Hirshfeld_moment_muB": 3.48, "segregation_energy_eV": -0.57}, "rev-vdW-DF2": {"guest_Hirshfeld_moment_muB": 2.79}, "RPBE+D4": {"guest_Hirshfeld_moment_muB": 2.81}}, {"form": "in place of Sc, 1.9 Å from the plane", "such_places_per_nm2": 1.16, "r²SCAN+rVV10": {"site_without_the_guest": {"neighbours": "9 Al at a mean 2.88 Å and 10 C at a mean 4.28 Å", "Voronoi_volume_A3": 20.9}, "guest_to_neighbours_A": {"Al": [2.65, 2.66, 2.66, 2.85, 2.85, 2.85, 2.85, 2.85, 2.85]}, "guest_Voronoi_volume_A3": 19.5, "largest_move_of_the_host_A": 0.14, "guest_Bader_charge_e": -0.12, "guest_Hirshfeld_moment_muB": 3.48, "segregation_energy_eV": -0.57}}, {"form": "in place of Sc, 4.3 Å from the plane (the tightest site)", "such_places_per_nm2": 3.47, "r²SCAN+rVV10": {"site_without_the_guest": {"neighbours": "12 Al at a mean 2.92 Å", "Voronoi_volume_A3": 17.5}, "guest_to_neighbours_A": {"Al": [2.72, 2.72, 2.73, 2.83, 2.83, 2.83, 2.83, 2.83, 2.83, 3.0, 3.0, 3.01]}, "guest_Voronoi_volume_A3": 16.2, "largest_move_of_the_host_A": 0.15, "guest_Bader_charge_e": -0.06, "guest_Hirshfeld_moment_muB": 3.42, "segregation_energy_eV": -0.39}}], "lowest_form": {"segregation_energy_eV": {"r²SCAN+rVV10": -0.57, "rev-vdW-DF2": -0.57, "RPBE+D4": -0.45}, "agreement": "The methods agree on the sign. In r²SCAN+rVV10, rev-vdW-DF2 and RPBE+D4 the interface binds the guest. They span 0.12 eV, or 21% of the largest."}, "cohesion": {"method": "The cell is parted between its two materials by 13 Å of vacuum, with a dipole correction, and relaxed. The change in the work of separation is the guest's energy on the faces less that in its lowest form at the interface (Rice and Wang's measure), so a positive one strengthens it and a negative one embrittles it. This is ideal brittle parting, with no plasticity, and it matters only as far as the guest gathers there. r²SCAN+rVV10 relaxed 2 of the potential's forms on the faces. The two materials stay joined at the cell's second interface.", "lab_check": "This sort missed its lab check, of the sign of a guest's effect on adhesion. With the guest in the lowest form that counted on either face, r²SCAN (in some cases r²SCAN+rVV10) had the right sign in 12 of 13 cases where it lowers a measured adhesion, and in 6 of 11 where it raises one (3 of 11 before we found values on oxides' faces unsound, and stopped counting them). With the guest kept on the wire's face those were 9 of 13 and 9 of 11. Most of the measurements are loose, and a bare face can be far more reactive than a real one.", "with_the_guest_on_the_face_of_the_wire": {"form": "in place of Sc, 0.4 Å beneath the outermost plane of the face of Al3Sc, though open to the vacuum", "r²SCAN+rVV10": {"site_without_the_guest": {"neighbours": "9 Al at a mean 2.87 Å"}, "guest_to_neighbours_A": {"Al": [2.65, 2.66, 2.66, 2.85, 2.85, 2.86, 2.86, 2.86, 2.86]}, "largest_move_of_the_host_A": 0.14, "guest_Bader_charge_e": -0.13, "guest_Hirshfeld_moment_muB": 3.48, "change_in_work_function_eV": -0.03, "segregation_energy_eV": -0.56}, "rev-vdW-DF2": {"guest_Hirshfeld_moment_muB": 2.79}, "RPBE+D4": {"guest_Hirshfeld_moment_muB": 2.81}, "change_in_work_of_separation_eV_per_guest": {"r²SCAN+rVV10": 0.0, "rev-vdW-DF2": 0.0, "RPBE+D4": 0.01}, "at_this_coverage": {"r²SCAN+rVV10": {"J_m2": 0.0, "percent_of_the_clean_work": 0.0}}, "agreement": "In r²SCAN+rVV10, rev-vdW-DF2 and RPBE+D4 the value is within 0.05 eV of zero."}, "with_the_guest_on_the_face_of_the_other_material": "No form there counted, so there's no value, though that parting may be the easier one."}, "structure": {"about": "The lowest form at the interface, relaxed in r²SCAN+rVV10, in Å, from the guest outwards. The interface is normal to z.", "cell": [[8.655, 4.997, 0.0], [-8.655, 4.997, 0.0], [0.0, 0.0, 22.606]], "atoms": "Mn 0.00 0.00 0.00; Al 0.00 1.67 -2.06; Al -1.45 -0.84 -2.06; Al 1.45 -0.84 -2.06; Al -1.40 2.46 0.34; Al -2.83 -0.02 0.34; Al 2.83 -0.02 0.34; Al 1.40 2.46 0.35; Al 1.43 -2.44 0.35; Al -1.43 -2.45 0.34; Sc -2.91 1.67 -2.13; Sc 2.91 1.67 -2.13; C 0.08 0.06 3.98; Sc 0.00 -3.37 -2.13; C -0.64 -1.19 3.98; C -0.64 1.31 3.98; C 1.53 0.06 3.98; C -2.08 -1.19 3.99; C 0.08 -2.44 3.99; C -2.08 1.31 3.99; C 2.25 -1.19 3.99; C 0.08 2.55 3.99; C 2.25 1.31 3.98; Al -1.44 0.82 -4.46; Al 1.45 0.82 -4.46; Al 0.00 -1.68 -4.46; Al 1.42 4.13 -2.06; Al -1.42 4.13 -2.06; Al -4.29 -0.84 -2.06; Al -2.87 -3.31 -2.06; Al 4.30 -0.85 -2.06; Al 2.88 -3.30 -2.06; C -2.80 0.06 3.99; C 1.53 -2.44 3.99; Al -4.28 -2.47 0.38; Al 4.28 -2.47 0.37; Al 0.00 4.94 0.37; C 1.53 2.56 3.99; C -2.80 -2.44 3.99; C -0.64 -3.69 3.99; C -2.80 2.55 3.99; C -0.64 3.80 3.99; Sc 0.00 3.32 -4.45; Sc -2.88 -1.67 -4.45; C 3.69 -1.19 3.99; Sc 2.89 -1.67 -4.45; C 3.69 1.31 3.99; Sc -5.77 0.00 0.23; Sc 5.77 0.00 0.23; C -2.08 -3.69 3.98; C -4.24 0.06 4.00; C 2.25 -3.69 4.00; C 4.41 0.06 3.98; Al -2.88 3.32 -4.46; Al 2.89 3.32 -4.46; Al -4.33 0.82 -4.46; Al 4.33 0.82 -4.46; C -4.24 -2.44 3.99; C 0.08 -4.94 3.99; C 4.41 -2.44 3.99; C -4.97 -1.19 4.00; C -4.97 1.31 4.00; Sc 0.01 -0.01 -6.82; C 5.85 0.06 3.98; Al -1.44 2.49 -6.82; Al 1.44 2.49 -6.82; Al -2.88 -0.02 -6.82; Al 2.89 -0.02 -6.82; Al -1.44 -2.51 -6.82; Al 1.45 -2.51 -6.82; C -0.71 1.22 7.32; C 0.73 1.22 7.32; C -1.43 -0.02 7.32; C 1.45 -0.02 7.32; C -0.71 -1.27 7.32; C 0.73 -1.27 7.32; C -6.41 -1.19 4.00; C 6.58 -1.19 3.98; C -1.43 2.47 7.34; C 1.45 2.47 7.34; C -2.88 -0.02 7.34; C 2.89 -0.02 7.34; C -1.43 -2.52 7.34; C 1.45 -2.52 7.34; C -7.13 0.06 4.00; C -2.88 2.47 7.34; C -3.60 1.22 7.34; C -0.71 3.72 7.35; C 0.73 3.72 7.35; C 2.89 2.47 7.34; C 3.62 1.22 7.34; C -3.60 -1.27 7.35; C -0.71 -3.77 7.34; C -2.88 -2.52 7.35; C 3.62 -1.27 7.35; C 0.73 -3.77 7.34; C 2.89 -2.52 7.35; Al 0.01 4.98 -6.82; Al -4.33 2.49 -6.82; Al 4.33 2.49 -6.82; Al -7.21 0.82 -4.46; Al 7.22 0.82 -4.46; Sc -5.76 -0.01 -6.83; Sc 5.78 -0.01 -6.82; C -5.04 1.22 7.35; C -5.04 -1.27 7.35; C 5.06 1.22 7.34; C 5.06 -1.27 7.34; C -5.76 -0.02 7.34; C 5.78 -0.02 7.34; Al 0.01 1.62 -9.22; Al -1.41 -0.84 -9.22; Al 1.43 -0.84 -9.22; Sc -2.88 1.65 -9.16; Sc 2.89 1.65 -9.16; Sc 0.01 -3.35 -9.16; Al -4.34 -0.84 -9.22; Al 4.36 -0.84 -9.22; C -7.20 -0.02 7.35; C 7.22 -0.02 7.34; Al -5.76 1.62 -9.22; Al 5.78 1.62 -9.22; Al -1.41 0.79 10.96; Al 1.42 0.79 10.96; Al 0.01 -1.66 10.96; Sc 0.01 3.31 11.09; Sc -2.88 -1.69 11.09; Sc 2.89 -1.69 11.09; Al -7.18 -0.84 -9.22; Al 7.20 -0.84 -9.22; Al -4.34 0.80 10.95; Al 4.36 0.80 10.95; Al -5.76 -1.66 10.95; Al 5.78 -1.66 10.95; Al -7.18 0.79 10.95; Al 7.20 0.79 10.95"}, "run_times": ["r²SCAN+rVV10 stresses of the perfect crystal, for its lattice, in the DFT code (4 atoms): 7 s on 16 vCPUs (AMD EPYC).", "relaxations with the learned potential PET-OMAT, which propose the guest's sites, 3 runs (108 to 136 atoms): 28 to 195 s each on 16 vCPUs (AMD EPYC).", "r²SCAN+rVV10 relaxation, 15 runs (108 to 136 atoms): 75 to 1,479 s each on 8 vCPUs (AMD EPYC, AMD EPYC 9755, Intel Xeon).", "r²SCAN+rVV10 single point, with a search for lower electronic states, in the DFT code (108 atoms): 315 s on 8 vCPUs (AMD EPYC 9755).", "r²SCAN+rVV10 single point, with a search for lower electronic states, in the DFT code, 5 runs (108 to 136 atoms): 236 to 609 s each on 16 vCPUs (AMD EPYC, Intel Xeon).", "rev-vdW-DF2 stresses of the perfect crystal, for its lattice, in the DFT code (4 atoms): 7 s on 16 vCPUs (AMD EPYC).", "rev-vdW-DF2 single point, with a search for lower electronic states, in the DFT code (108 atoms): 171 s on 16 vCPUs (AMD EPYC 9755).", "rev-vdW-DF2 single point, with a search for lower electronic states, in the DFT code (108 atoms): 535 s on 8 vCPUs (Intel Xeon).", "RPBE+D4 stresses of the perfect crystal, for its lattice, in the DFT code (4 atoms): 8 s on 16 vCPUs (AMD EPYC).", "RPBE+D4 single point, with a search for lower electronic states, in the DFT code (108 atoms): 289 s on 16 vCPUs (Intel Xeon).", "RPBE+D4 single point, with a search for lower electronic states, in the DFT code (108 atoms): 103 s on 8 vCPUs (AMD EPYC).", "rev-vdW-DF2 single point, with a search for lower electronic states, in the DFT code, 4 runs (136 atoms): 16 to 47 s each on one H100.", "RPBE+D4 single point, with a search for lower electronic states, in the DFT code, 4 runs (136 atoms): 15 to 28 s each on one H100.", "r²SCAN+rVV10 single point, with a search for lower electronic states, in the DFT code, 2 runs (136 atoms): 37 to 42 s each on one H100."]}